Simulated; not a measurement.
{"formula": "K3TlLa2O6", "space_group": "C2/m", "property": "band gap", "method": {"name": "HSE06, without phonons or spin–orbit coupling, but for the values that name the coupling", "program": "dft", "known_error": "In our tests on 150 semiconductors to which it gave 1 to 4 eV, HSE06 missed the measured gap by 0.3 eV on average, and was up to about 1 eV too narrow in ionic ones."}, "notes": ["HSE06's band edges were sought on its k-mesh, at points where the ground state's bands lie at or near their edges, and where its own levels pointed to a narrower gap. So a place that symmetry doesn't fix is usually taken from those bands, and is only rough.", "The change that spin–orbit coupling makes to the gap is from HSE06 made self-consistent with it.", "Coordinates of k are in the reciprocal axes of the conventional cell."], "values": {"band_gap_eV": 3.24, "gap_type": "indirect", "valence_top_at": "near k = (0.5, 0, −0.57)", "conduction_bottom_at": "Γ", "least_direct_gap_eV": 3.35, "least_direct_gap_at": "Γ", "band_gap_with_spin_orbit_eV": 3.22, "least_direct_gap_with_spin_orbit_eV": 3.33}, "structure": {"cell": {"a": 6.259, "b": 10.845, "c": 6.576, "beta": 108.31}, "sites": [["K", "2a", 0, 0, 0], ["K", "4g", 0, 0.34, 0], ["Tl", "2d", 0, 0.5, 0.5], ["La", "4h", 0, 0.1672, 0.5], ["O", "4i", 0.2403, 0, 0.6965], ["O", "8j", 0.2285, 0.3373, 0.6987]], "relaxed_in": "r²SCAN", "starting_structure": "a calculated one from the Alexandria database"}, "ground_state": {"method": "r²SCAN", "program": "dft", "energy_above_hull_meV_per_atom": 40, "band_gap_eV": 2.34, "band_gap_with_spin_orbit_eV": 2.32, "magnetic_order": "none"}, "run_times": {"this_property": ["HSE06 single point with band energies, 2 runs (12 atoms): 9 s (3×3×3 k-mesh, bands at 1 k-point) and 21 s (45 k-points, bands at 9 k-points) on 16 vCPUs (Intel Xeon).", "HSE06+SOC single point with band energies (12 atoms, 3×3×3 k-mesh, bands at 1 k-point): 53 s on 16 vCPUs (Intel Xeon).", "Together these used 22 vCPU-minutes."]}}